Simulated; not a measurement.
{"formula": "CeP5", "space_group": "P2_1/m", "property": "a calculation that gave no result", "of": {"calculation": "the vibrations' shifts with pressure"}, "method": {"name": "the vibrations' shifts with pressure, for the crystal as relaxed in r²SCAN", "program": "dft"}, "notes": ["The remaining notes are on the crystal's structure and ground state.", "The measured crystal that matches it was made under high pressure, and may be only metastable at normal pressure.", "r²SCAN leaves the 4f electron of trivalent Ce at the Fermi level, which can make an insulator a metal. A partly filled 4f shell has several states in r²SCAN, and a calculation can end in one that is up to 0.1 eV per atom above the lowest.", "In our tests on intermetallic compounds and pnictides of trivalent Ce, HSE06 closed so narrow a gap in about half, and widened it in most others. So the gap in r²SCAN can be too wide as well as too narrow, and the crystal may be a metal.", "r²SCAN can choose the wrong magnetic order, or give one to a crystal that really has none."], "caution": "Some of these results are doubtful; see the notes after them.", "structure": {"cell": {"a": 4.924, "b": 9.637, "c": 5.545, "beta": 105.11}, "sites": [["Ce", "2e", 0.0347, 0.25, 0.3712], ["P", "2e", 0.2895, 0.25, 0.9264], ["P", "4f", 0.2937, 0.5402, 0.3914], ["P", "4f", 0.3803, 0.5905, 0.0377]], "relaxed_in": "r²SCAN", "starting_structure": "a measured one from the Crystallography Open Database"}, "ground_state": {"method": "r²SCAN", "program": "dft", "energy_above_hull_meV_per_atom": 0, "magnetic_order": "antiferromagnetic", "kind_of_order_is_decided_in_this_method": false}, "notes_on_the_results": {"notes": ["No shifts with pressure are given, since the cell's shape doesn't follow smoothly.", "The remaining notes are on the crystal's structure and ground state.", "The magnetic order is undecided, since the lowest states are too close to rank with confidence."]}, "run_times": {"this_calculation": ["r²SCAN relaxation in a fixed cell, 8 runs (24 atoms, 192 k-points, spin-polarised): from 6.3 min (3 steps) to 14 min (8 steps) on 16 vCPUs (AMD EPYC), summing to 80 min.", "r²SCAN relaxation in a fixed cell, 3 runs (24 atoms, 192 k-points, spin-polarised): from 24 min (3 steps) to 59 min (11 steps) on 32 vCPUs (AMD EPYC), summing to 2.0 h.", "r²SCAN relaxation in a fixed cell, with its SCF unconverged, 3 runs (24 atoms, 192 k-points, spin-polarised): 8.1 to 12 min each on 16 vCPUs (AMD EPYC), summing to 30 min.", "Together these used 95 vCPU-hours."]}}